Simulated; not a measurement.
{"formula": "Ba4In3Si", "space_group": "Pmm2", "property": "magnetic ground state among collinear orders", "method": {"name": "r²SCAN", "program": "dft", "known_error": "On metals with no moment on V to Ni or in an f shell in our tests, it told rightly whether a magnet has a net moment or is an antiferromagnet in 4 of 7, gave moments to 7 of 18 that have no magnetic order, and made weak magnets' moments several times too large. Its competing phases and elements may have used any of our builds. Put on one zero, their energies agreed within 0.13 meV per atom in nine of ten, but about one magnetic run in fifty ended in another state."}, "notes": ["The moments are spins alone, and a site's is that within a sphere whose radius is about 0.4 of its atom's shortest bond.", "A label such as In1 counts that element's sites, in the structure's order."], "caution": "Some of these results are doubtful; see the notes after them.", "structure": {"cell": {"a": 4.762, "b": 5.047, "c": 13.106}, "sites": [["Ba", "1a", 0, 0, 0], ["Ba", "1b", 0, 0.5, 0.4913], ["Ba", "1c", 0.5, 0, 0.2619], ["Ba", "1d", 0.5, 0.5, 0.7906], ["In", "1a", 0, 0, 0.7067], ["In", "1b", 0, 0.5, 0.1938], ["In", "1c", 0.5, 0, 0.5698], ["Si", "1d", 0.5, 0.5, 0.0688]], "relaxed_in": "r²SCAN", "starting_structure": "a calculated one from the Alexandria database"}, "values": {"magnetic_order": "antiferromagnetic", "kind_of_order_is_decided_in_this_method": true, "net_moment_μB_per_formula_unit": 0.0, "site_moments_μB": {"In1": [0.12, -0.12], "In2": [0.09, -0.09], "In3": [0.13, -0.13]}, "list_of_orders": [{"order": "the ground state's order", "energy_meV_per_magnetic_atom": -22}, {"order": "parallel spins", "energy_meV_per_magnetic_atom": 0}, {"order": "weak moments", "energy_meV_per_magnetic_atom": 10.1}, {"order": "no moments", "energy_meV_per_magnetic_atom": 21}]}, "ground_state": {"method": "r²SCAN", "program": "dft", "energy_above_hull_meV_per_atom": 39}, "notes_on_the_results": {"notes": ["By their coarse meshes of k-points, the list's energies can be several meV off.", "Spins are opposed in all of the In1–In3 pairs at 2.98 Å. The spins form alternating (012) layers, 1.0 to 1.9 Å apart. Only some starts reach its moments, and DFT often gives such a metal moments that the real one lacks, so this one's may not be real.", "This is the lowest state found from seven collinear starts. The list's distances and energies, per In, are from rougher runs with fewer k-points, on the structure relaxed from parallel spins. With the two compared states relaxed and with the full k-points, this state lies 30 meV per In below parallel spins.", "In its magnetic order, a distortion shifts atoms by up to 0.01 Å, which is averaged out in the structure that is given."]}}